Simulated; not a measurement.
{"formula": "HgInAsSe", "space_group": "R3m", "property": "point defect", "of": {"defect": "As on Se's site"}, "method": {"name": "r²SCAN+rVV10 supercell at one k-point, searched from several starting structures in PBEsol, corrected for its size, and set against HSE06's band edges", "program": "VASP 6.6.1, with our DFT code for the band edges and the permittivity, and pydefect 0.10.1 for the correction", "known_error": "This sort of defect wasn't checked systematically, but donors' levels deeper than 0.1 eV were 0.4 eV from measured ones on average, and anion vacancies' 0.6 eV; formation energies were 0.5 eV off for Schottky and Frenkel pairs, nearly all in halides, and a like calculation of neutral oxygen vacancies was 0.8 eV off; those tests had no host whose gap r²SCAN closes."}, "notes": ["Charges from +1 to −1 were calculated, in a supercell of 48 atoms whose images lie 11.4 Å apart. There, at one mean-value k-point, away from Γ, VASP relaxed ten defect structures with PBEsol, and then, with r²SCAN+rVV10, the best at each charge that the defect held. A relaxation stops, often at its first step in the second functional, once it is predicted to gain under 4 meV more in the first or 8 meV in the second, and that gain is counted. One that runs out of steps may have up to 50 meV left. The size correction (after Kumagai and Oba) uses a static permittivity of 16.0 to 18.5 by axis, from our DFT code's perturbation theory with r²SCAN. That functional gives this crystal next to no gap, so the permittivity is a rough one, from a coarse k-mesh that avoids the points of high symmetry."], "caution": "Some of these results are doubtful; see the notes after them.", "values": {"host_band_gap_eV": 0.2, "stable_charges": [0, -1], "transition_levels": [{"charges": "0/-1", "above_valence_band_eV": 0.02, "below_conduction_band_eV": 0.18, "kind": "shallow acceptor"}], "formation_energy_with_fermi_level_at_valence_band_top_eV": {"+1": 1.0, "0": 0.79, "-1": 0.81}, "formation_energy_with_fermi_level_in_mid_gap_eV": 0.71, "growth_for_these_energies": {"favours_the_defect": "most", "chemical_potentials_from_elements_at_0_K_eV": {"As": 0.0, "Se": -0.65}, "in_equilibrium_with": ["the phases into which the crystal would decompose, in its place", "elemental As", "elemental Hg", "solid InAs from the Materials Project", "solid HgIn₃AsSe₄ (structure by analogy)"]}}, "structure": {"cell": {"a": 4.311, "c": 21.274}, "sites": [["Hg", "3a", 0, 0, 0], ["In", "3a", 0, 0, 0.4926], ["As", "3a", 0, 0, 0.1207], ["Se", "3a", 0, 0, 0.6159]], "relaxed_in": "r²SCAN+rVV10", "starting_structure": "a calculated one, made by putting other elements into a structure from the Materials Project or the Crystallography Open Database and relaxing it with the learned potential PET-OMat"}, "ground_state": {"method": "r²SCAN+rVV10", "program": "our DFT code", "energy_above_hull_meV_per_atom": 24, "magnetic_order": "none"}, "notes_on_the_results": {"notes": ["Aligned by the mean electrostatic potential, HSE06's valence-band top lies 0.18 eV below r²SCAN+rVV10's, and its conduction-band bottom 0.03 eV above r²SCAN+rVV10's, whose gap is 0.00 eV with the supercell's settings. Since its bands meet or nearly do, r²SCAN+rVV10's edges needn't be the same states as HSE06's, so whatever rests on them is rough. Spin–orbit coupling is left out, and may narrow that gap by up to a few tenths of an eV. Unless it is said below, a deep level stays put while those edges move, so its depth changes by that edge's shift.", "The level (0/−1) is shallow: no deeper state of its hole was found by a search that began in PBEsol, and a hydrogen-like model with a calculated band mass of 0.55 free-electron masses binds it by roughly 0.024 eV. No positive state was found to be stable in the gap (though the crossing (+1/−1) lies only 0.09 eV inside the valence band).", "At a charge of −1, it has 3 Hg at 2.55 Å and 1 In at 2.57 Å, where Se had 1 In at 2.62 Å and 3 Hg at 2.71 Å.", "At a charge of +1 it or the atoms near it can rearrange, but the best such structure that was found misses being stable by 0.21 eV where it comes nearest: it has 1 Se at 2.50 Å, 2 Hg at 2.58 to 2.77 Å and 1 In at 2.65 Å, where Se had 1 In at 2.62 Å and 3 Hg at 2.71 Å (of which 1 Hg is now 3.85 Å away), and lies 0.8 Å off the site, and one Se atom has moved 1.0 Å towards the defect's site.", "These energies put the crystal 24 meV per atom above its competing phases of other formulas, which is within the functional's error, so it is taken as level with them, which narrows the chemical potentials' range or fixes them.", "With so narrow a gap in r²SCAN the bands are far from parabolic, so the band mass is rough, and so is a shallow level's depth. Only the nearest neighbours are listed, so longer bonds may be left out.", "The remaining notes are on the crystal's structure and ground state.", "The ground state's bands, in r²SCAN+rVV10, touch or overlap only slightly, and that functional can close a real gap."]}, "run_times": {"this_property": ["Our DFT code, r²SCAN single point, 2 runs (4 atoms): 4 s (108 k-points) and 31 s (2,048 k-points) on 4 vCPUs (AMD EPYC).", "Our DFT code, r²SCAN single point with band energies, 2 runs (4 atoms, 500 k-points): 13 s (bands at 3 k-points) and 22 s (bands at 213 k-points) on 4 vCPUs (AMD EPYC).", "Our DFT code, r²SCAN single point with band energies (4 atoms, 500 k-points, bands at 663 k-points): 14 s on 16 vCPUs (AMD EPYC).", "Our DFT code, HSE06 single point (4 atoms, 196 k-points): 37 s on 16 vCPUs (AMD EPYC).", "Our DFT code, HSE06 single point with band energies, 2 runs (4 atoms, 196 k-points, bands at 3 k-points): 47 to 57 s each on 16 vCPUs (AMD EPYC).", "Our DFT code, r²SCAN single point with band energies (4 atoms, 196 k-points, bands at 4 k-points): 4 s on 4 vCPUs (AMD EPYC).", "Our DFT code, r²SCAN DFPT permittivity and Born charges with their ground state (4 atoms, 64 k-points): 82 s on 4 vCPUs (AMD EPYC).", "Our DFT code, r²SCAN DFPT Γ-point phonons with their ground state (4 atoms, 64 k-points): 3.2 min on 4 vCPUs (AMD EPYC).", "pydefect, finite-size charge corrections, 9 runs: 2 to 3 s each on 4 vCPUs (AMD EPYC), summing to 24 s.", "Its runs, timed or not, include those on the perfect crystal, and any on an element, but not those behind its hull of competing phases."]}}